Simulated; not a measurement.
{"property": "hyperfine couplings of a paramagnetic defect, as ESR and ENDOR would see them", "host": "bixbyite In₂O₃", "formula": "In2O3", "defect": "Be on a site of In", "symbol": "Be_In", "charge": 0, "spin_S": "1/2", "lies_on": "site 2 of In's 2 kinds (6 O at a mean 2.19 Å in the crystal)", "method": "Every coupling is calculated by DFT, and not measured, in the plane-wave PAW program VASP 6.6.1 (a patched build), with the tensors as in Szász, Hornos, Marsman and Gali (Phys. Rev. B 88, 075202). Each is under its method's name: the screened hybrid HSE06; DD-PBE0, an unscreened hybrid with a share of 1/ε∞ = 0.232 of exact exchange (with ε∞ from r²SCAN in our DFT code); the meta-GGA r²SCAN; or the GGA PBEsol. With less exact exchange a trapped carrier tends to spread further. The cell has 160 sites, on r²SCAN's lattice from our DFT code, with the Γ point alone, a cutoff of 400 eV and the PAW files Be_sv, In_d and O. The starting structure and the spin came from an earlier search over sites, shapes and spins, in r²SCAN and HSE06 in our DFT code. HSE06 relaxed it at that spin, aiming at forces under 0.05 eV/Å. Each method was then made self-consistent at that one structure and spin, from HSE06's orbitals. The contact term includes VASP's perturbative term for the core's polarisation at O, which VASP finds with a GGA's potential in every method. It leaves out the frozen core's polarisation at In. The calculation is scalar-relativistic, with no spin–orbit coupling, and so has no g shift and no orbital term. It has no vibrations either. Nuclear spins, moments and abundances are from EasySpin's table, after Stone (IAEA INDC(NDS)-0658 and 0650).", "lab_check": "For nuclei other than transition-metal guests' own, the method passed its check against 73 measured couplings of 45 centres: HSE06's median error in a coupling's size was 7%, with 65 within 30%. DD-PBE0's was 7%, r²SCAN's 10% and PBEsol's 19%. HSE06's median error in 16 measured quadrupole couplings' sizes was 8%, and 58 of 71 centres had the point group of their source's model. Signs weren't checked, and many of the measured values were read from abstracts or from others' tables. Another 8 measured centres have no finished calculation.", "known_error": "In tests in HSE06 on a few centres, the largest coupling of the atom with the most spin changed by up to 7% in a cell twice as large (5 centres, in SiC, AlN, Si₃N₄ and HfO₂), by up to 3% with a higher cutoff and finer grids (9 centres), and by under 1% when relaxed further (10). In the first two of those tests, weaker couplings changed by up to 11% and 6%. All of those were at the Γ point. For five more centres in smaller cells of InGaZnO₄, In₂O₃ and ZnO, three of them at a mean-value point, the higher cutoff and finer grids changed none by over 4%. In narrower gaps the spin reaches further, and the errors are larger: for Se⁺ in Si, in PBEsol, 512 sites on a mesh changed the nearest Si's coupling by about 20%, and a weaker one by over a factor of two. Each PAW file was tested on a few small radicals or free ions, against all-electron X2C in PySCF in the same functional, with the coupling's operator by our own code. Each isotope below has VASP's error in a for the worst test with s-like spin, and for the worst with pure p or d spin, whose a comes from polarisation alone, where there was such a test. Those errors are percentages of the all-electron HSE06 value, and a positive one lies on the side away from zero. With p or d spin, much of r²SCAN's and PBEsol's difference from HSE06 in a is this error in the core's treatment, so b and the atoms' spins compare the functionals more fairly. The field gradients weren't tested in that way. Quadrupole couplings of B, Zn, Ga, Ge and In may be somewhat off. Searching 61 defects again, with three times the random moves, found a lower state at 7 of their 183 stable charges (4%).", "definitions": "Couplings are for H = S·A·I, with the state's whole spin S, and include the sign of the isotope's magnetic moment. The isotropic part a is the contact term. The axial part b is half of the dipolar principal value of largest size, so an axial tensor has a + 2b along its axis and a − b across it. At g = 2, 28.0 MHz splits a line by 1 mT. Vzz is the electric field gradient's principal value of largest size, and η is |Vxx − Vyy|/|Vzz|. In the methods other than HSE06, b and Vzz are from the principal values whose axes lie nearest to HSE06's. An atom's spin is the net spin, in electrons, of all the space that is nearer to it than to any other atom, so a vacancy's is shared among its neighbours. The parts by angular momentum are those within its PAW sphere, which misses much of a diffuse orbital and can take in some of a neighbour's. Places are in Å from the defect's middle. They and the axes are in the Cartesian frame of the primitive cell below. A small v is a vacancy.", "notes": ["The search met a lower state, at this charge or another, in which the host had rearranged further or another defect had formed. That state wasn't taken as a start.", "The quadrupole coupling of Be may be somewhat too large, through its PAW file.", "In r²SCAN the a of Be is a little rough. "], "structure_in_HSE06": {"in_words": "One Be lies 0.85 Å from a 6-fold site of In, with 3 O at 1.60 to 1.66 Å.", "atoms_as_element_x_y_z_spin": ["Be 0.00 0.00 0.00 0.00", "O -0.72 0.76 -1.21 0.02", "O 1.26 0.79 0.59 0.00", "O -0.94 -1.14 0.77 0.02", "O 1.79 -2.01 1.19 0.00", "O -0.88 -1.99 -2.04 0.86"]}, "spin_on_all_atoms_by_element": {"HSE06": {"Be": 0.0, "In": -0.02, "O": 1.03}, "DD-PBE0": {"Be": 0.0, "In": -0.02, "O": 1.03}, "r²SCAN": {"Be": 0.0, "In": -0.02, "O": 1.03}, "PBEsol": {"Be": 0.0, "In": -0.02, "O": 1.02}}, "isotopes": {"⁹Be": {"I": "3/2", "γ/2π_MHz/T": -5.983, "Q_barn": 0.0529, "natural_abundance_percent": 100.0, "tests_on_radicals": {"with s-like spin": {"all_electron_a_in_HSE06_MHz": -180, "VASP's_error_percent": {"HSE06": 0, "r²SCAN": -8, "PBEsol": 1}}, "VASP's_error_in_b_in_HSE06_percent": -4}}, "¹⁷O": {"I": "5/2", "γ/2π_MHz/T": -5.774, "Q_barn": -0.0256, "natural_abundance_percent": 0.038, "tests_on_radicals": {"with s-like spin": {"all_electron_a_in_HSE06_MHz": -275, "VASP's_error_percent": {"HSE06": 3, "r²SCAN": 15, "PBEsol": 6}}, "with pure p spin": {"all_electron_a_in_HSE06_MHz": -58.8, "VASP's_error_percent": {"HSE06": 5, "r²SCAN": 69, "PBEsol": 19}}, "VASP's_error_in_b_in_HSE06_percent": 2}}, "¹¹⁵In": {"I": "9/2", "γ/2π_MHz/T": 9.386, "Q_barn": 0.77, "natural_abundance_percent": 95.71, "tests_on_radicals": {"with s-like spin": {"all_electron_a_in_HSE06_MHz": 3007, "VASP's_error_percent": {"HSE06": -3, "r²SCAN": 0, "PBEsol": 1}}, "with pure p spin": {"all_electron_a_in_HSE06_MHz": -489, "VASP's_error_percent": {"HSE06": -3, "r²SCAN": 2, "PBEsol": -2}}, "VASP's_error_in_b_in_HSE06_percent": 0}}}, "about_the_shells": "No symmetry was imposed on the runs. The approximate point group has those of the crystal's operations that keep the nearby atoms within 0.07 Å (0.2 Å in a flexible network, if its bonds match), and the main spins and their couplings within 15%, in HSE06 or on a mesh if one was run. Spins and tensors are averaged over it, since the supercell and its k-point often have less symmetry than the defect. Where they split like nuclei by more than that, the group found is too low. A shell is the nuclei of one element that lie about as far from the defect's middle and whose principal values match within about 5% of the largest, by symmetry or by chance. Its values are their mean, and its place, neighbours and axis are those of one of them. Only the defect's own atoms, those with the most spin and the most strongly coupled are given, and none that lies nearly as close to the defect's image in the next cell. The values are for one frozen structure, whose spin can be gathered on fewer atoms than ESR finds. A real centre that hops or tunnels between like distortions shows their average, and one on another of the host's sites may differ.", "approximate_point_group": "C1", "shells": [{"nucleus": "⁹Be", "count": 1, "role": "the defect's own", "place_Å": "0.00 0.00 0.00", "from_the_nearest_atom_with_the_most_spin_Å": 2.99, "neighbours": "3 O at 1.60 to 1.66 Å", "spin_on_each_atom": {"HSE06": -0.003, "DD-PBE0": -0.003, "r²SCAN": -0.003, "PBEsol": -0.002}, "spin_in_its_sphere_in_HSE06": {"p": -0.001}, "isotropic_a_MHz": {"HSE06": 0.47, "DD-PBE0": 0.46, "r²SCAN": 0.38, "PBEsol": 0.31}, "axial_b_MHz": {"HSE06": -0.37, "DD-PBE0": -0.36, "r²SCAN": -0.32, "PBEsol": -0.24}, "principal_values_in_HSE06_MHz": [0.91, 0.77, -0.26], "axis_of_b_in_HSE06": "0.33 0.65 0.69", "quadrupole_coupling_eQVzz/h_MHz": {"HSE06": 1.99, "DD-PBE0": 1.98, "r²SCAN": 1.9, "PBEsol": 1.91}, "η_in_HSE06": 0.18}, {"nucleus": "¹⁷O", "count": 1, "role": "the one with the most spin in HSE06", "place_Å": "-0.88 -1.99 -2.04", "neighbours": "3 In at 2.18 to 2.25 Å", "spin_on_each_atom": {"HSE06": 0.863, "DD-PBE0": 0.855, "r²SCAN": 0.76, "PBEsol": 0.597}, "spin_in_its_sphere_in_HSE06": {"s": 0.013, "p": 0.694}, "isotropic_a_MHz": {"HSE06": -50.3, "DD-PBE0": -48.5, "r²SCAN": -92.8, "PBEsol": -24.0}, "core's_part_of_a_in_HSE06_MHz": 110, "axial_b_MHz": {"HSE06": -127, "DD-PBE0": -126, "r²SCAN": -114, "PBEsol": -87.1}, "principal_values_in_HSE06_MHz": [-305, 77.4, 76.7], "axis_of_b_in_HSE06": "0.43 0.62 0.66", "quadrupole_coupling_eQVzz/h_MHz": {"HSE06": -13.1, "DD-PBE0": -12.9, "r²SCAN": -10.9, "PBEsol": -6.96}, "η_in_HSE06": 0.07}, {"nucleus": "¹¹⁵In", "count": 1, "place_Å": "0.91 -2.85 -2.95", "from_the_nearest_atom_with_the_most_spin_Å": 2.18, "neighbours": "6 O at 2.09 to 2.21 Å", "spin_on_each_atom": {"HSE06": -0.009, "DD-PBE0": -0.009, "r²SCAN": -0.009, "PBEsol": -0.007}, "spin_in_its_sphere_in_HSE06": {"s": -0.005, "p": -0.007, "d": -0.001}, "isotropic_a_MHz": {"HSE06": -107, "DD-PBE0": -106, "r²SCAN": -114, "PBEsol": -119}, "axial_b_MHz": {"HSE06": -3.34, "DD-PBE0": -3.34, "r²SCAN": -3.53, "PBEsol": -2.55}, "principal_values_in_HSE06_MHz": [-114, -105, -102], "axis_of_b_in_HSE06": "0.99 -0.08 -0.08", "quadrupole_coupling_eQVzz/h_MHz": {"HSE06": -177, "DD-PBE0": -175, "r²SCAN": -158, "PBEsol": -145}, "η_in_HSE06": 0.24}, {"nucleus": "¹¹⁵In", "count": 1, "place_Å": "-2.10 -2.76 -0.32", "from_the_nearest_atom_with_the_most_spin_Å": 2.25, "neighbours": "6 O at 2.14 to 2.28 Å", "spin_on_each_atom": {"HSE06": -0.005, "DD-PBE0": -0.005, "r²SCAN": -0.005, "PBEsol": -0.004}, "spin_in_its_sphere_in_HSE06": {"s": -0.003, "p": -0.005}, "isotropic_a_MHz": {"HSE06": -70.5, "DD-PBE0": -69.5, "r²SCAN": -72.4, "PBEsol": -75.1}, "axial_b_MHz": {"HSE06": -1.98, "DD-PBE0": -1.92, "r²SCAN": -1.98, "PBEsol": -1.58}, "principal_values_in_HSE06_MHz": [-74.5, -69.5, -67.6], "axis_of_b_in_HSE06": "-0.66 -0.26 0.71", "quadrupole_coupling_eQVzz/h_MHz": {"HSE06": 176, "DD-PBE0": 176, "r²SCAN": 165, "PBEsol": 167}, "η_in_HSE06": 0.8}, {"nucleus": "¹¹⁵In", "count": 1, "place_Å": "-2.18 -0.23 -2.56", "from_the_nearest_atom_with_the_most_spin_Å": 2.25, "neighbours": "6 O at 2.11 to 2.25 Å", "spin_on_each_atom": {"HSE06": -0.005, "DD-PBE0": -0.005, "r²SCAN": -0.005, "PBEsol": -0.004}, "spin_in_its_sphere_in_HSE06": {"s": -0.003, "p": -0.005, "d": -0.001}, "isotropic_a_MHz": {"HSE06": -62.6, "DD-PBE0": -61.7, "r²SCAN": -63.5, "PBEsol": -65.2}, "axial_b_MHz": {"HSE06": -2.31, "DD-PBE0": -2.28, "r²SCAN": -2.43, "PBEsol": -2.02}, "principal_values_in_HSE06_MHz": [-67.2, -61.2, -59.4], "axis_of_b_in_HSE06": "0.76 -0.59 0.26", "quadrupole_coupling_eQVzz/h_MHz": {"HSE06": 162, "DD-PBE0": 161, "r²SCAN": 145, "PBEsol": 132}, "η_in_HSE06": 0.36}, {"nucleus": "¹⁷O", "count": 1, "place_Å": "-0.76 -3.75 -3.98", "from_the_nearest_atom_with_the_most_spin_Å": 2.62, "neighbours": "4 In at 2.16 to 2.28 Å", "spin_on_each_atom": {"HSE06": 0.088, "DD-PBE0": 0.092, "r²SCAN": 0.126, "PBEsol": 0.153}, "spin_in_its_sphere_in_HSE06": {"s": 0.003, "p": 0.082}, "isotropic_a_MHz": {"HSE06": -15.3, "DD-PBE0": -14.7, "r²SCAN": -21.5, "PBEsol": -9.94}, "core's_part_of_a_in_HSE06_MHz": 13.5, "axial_b_MHz": {"HSE06": -15.8, "DD-PBE0": -16.4, "r²SCAN": -21.6, "PBEsol": -24.5}, "principal_values_in_HSE06_MHz": [-46.8, 0.74, 0.32], "axis_of_b_in_HSE06": "-0.14 0.67 0.73", "quadrupole_coupling_eQVzz/h_MHz": {"HSE06": -1.15, "DD-PBE0": -1.16, "r²SCAN": -1.37, "PBEsol": -1.75}, "η_in_HSE06": 0.31}, {"nucleus": "¹¹⁵In", "count": 1, "place_Å": "0.43 -5.02 -5.46", "from_the_nearest_atom_with_the_most_spin_Å": 4.75, "neighbours": "6 O at 2.13 to 2.28 Å", "spin_on_each_atom": {"HSE06": 0.0, "DD-PBE0": 0.001, "r²SCAN": 0.001, "PBEsol": 0.002}, "spin_in_its_sphere_in_HSE06": {"s": -0.001, "d": 0.002}, "isotropic_a_MHz": {"HSE06": -39.3, "DD-PBE0": -39.7, "r²SCAN": -60.7, "PBEsol": -62.4}, "axial_b_MHz": {"HSE06": 1.72, "DD-PBE0": 1.84, "r²SCAN": 2.4, "PBEsol": 3.16}, "principal_values_in_HSE06_MHz": [-41.2, -40.9, -35.9], "axis_of_b_in_HSE06": "-0.52 0.61 0.60", "quadrupole_coupling_eQVzz/h_MHz": {"HSE06": -87.8, "DD-PBE0": -87.7, "r²SCAN": -83.9, "PBEsol": -86.2}, "η_in_HSE06": 0.83}, {"nucleus": "¹¹⁵In", "count": 1, "place_Å": "-2.12 -2.81 -5.44", "from_the_nearest_atom_with_the_most_spin_Å": 3.7, "neighbours": "6 O at 2.18 to 2.20 Å", "spin_on_each_atom": {"HSE06": -0.001, "DD-PBE0": -0.001, "r²SCAN": -0.002, "PBEsol": -0.001}, "spin_in_its_sphere_in_HSE06": {"s": -0.001, "p": -0.001}, "isotropic_a_MHz": {"HSE06": -13.4, "DD-PBE0": -13.4, "r²SCAN": -18.5, "PBEsol": -20.8}, "axial_b_MHz": {"HSE06": -0.39, "DD-PBE0": -0.4, "r²SCAN": -0.6, "PBEsol": -0.62}, "principal_values_in_HSE06_MHz": [-14.2, -13.1, -12.9], "axis_of_b_in_HSE06": "0.75 -0.45 0.48", "quadrupole_coupling_eQVzz/h_MHz": {"HSE06": 151, "DD-PBE0": 151, "r²SCAN": 142, "PBEsol": 147}, "η_in_HSE06": 0.16}], "agreement_between_methods": {"about": "Each is against HSE06. The overlap is 1 − Σ|s − s′|/Σ(|s| + |s′|) over all atoms, and is 1 where their spins are the same. The counts and the mean are over the shells above that have a principal value of 5 MHz or more in HSE06, and the mean is of the changes' sizes, in the principal value whose axis lies nearest to that of HSE06's largest. DD-PBE0 has nearly HSE06's share of exact exchange in this host, so their agreement is little test.", "DD-PBE0": {"overlap_of_the_atoms'_spins": 0.99, "shells_with_the_same_sign_of_a": "7 of 7", "same_strongest_shell": true, "mean_change_in_the_largest_principal_value_percent": 1}, "r²SCAN": {"overlap_of_the_atoms'_spins": 0.9, "shells_with_the_same_sign_of_a": "7 of 7", "same_strongest_shell": true, "mean_change_in_the_largest_principal_value_percent": 21}, "PBEsol": {"overlap_of_the_atoms'_spins": 0.75, "shells_with_the_same_sign_of_a": "7 of 7", "same_strongest_shell": true, "mean_change_in_the_largest_principal_value_percent": 28}}, "host_crystal": {"space_group": "Ia-3", "primitive_cell_Å": ["5.0785 5.0785 5.0785", "5.0785 -5.0785 -5.0785", "-5.0785 5.0785 -5.0785"], "supercell_matrix": [[-1, 1, 0], [-1, -1, -2], [-1, -2, -1]], "nearest_image_Å": 14.4}, "run_times": ["a rough start in PBEsol or PBEsol+U, an HSE06 relaxation, and the couplings in HSE06 and then in the three other methods, in VASP (160 atoms): 14,175 s on 32 vCPUs (AMD EPYC)."]}